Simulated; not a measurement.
{"material": "amorphous Si₆₉Y₂₃B₈ oxide", "family": "silicate glasses and oxynitrides", "design": {"base": "Si", "second": "B", "second_percent": 8, "third": "Y", "third_percent": 23, "fourth": null, "fourth_percent": 0, "nitrogen": 0}, "nominal_atomic_percent": {"B": 2.81, "O": 64.85, "Si": 24.25, "Y": 8.08}, "method": "One cell of this glass, which learned potentials quenched from the melt and DFT then relaxed. One cell's values scatter about the glass's. Springs kept the hot anions from pairing. So fast a quench leaves more disorder than a real glass has, and the composition may really crystallise or unmix. VASP then calculated the cells in r²SCAN+rVV10 at one k-point, without spin. A cell counts as relaxed if no force is over 0.15 eV/Å. A learned potential proposes how the ions follow a strain or a field, and directions in which it slides are pinned. That can leave one cell's modulus a fifth too high. The moduli are Voigt's averages, an upper bound. Neighbours are counted within 1.32 times the cation's usual distance to its three nearest anions, and their means are over the cations. The mean bond length averages each kind of bond's median. The formation energy is from the elements' crystals and molecules, whose runs had their own cutoff and k-meshes, with no correction. The electrons' responses are plain r²SCAN's. The spectrum is of independent electrons on a finer mesh, with the empty bands raised by HSE06's shift. Tauc's line is fitted where α is 30,000 to 200,000 per cm, and no gap is given where it ends well below the cells' lowest transitions. The index is at 633 nm, from ε∞ in a finite field, with that spectrum's dispersion.", "check_against_measurements": {"summary": "Against measurements on dense films and bulk glasses of oxides and oxynitrides, this method's mean error, and its root-mean-square error in a change, were: density 1% low and 5% (45 cases); Young's modulus 18% low and 21% (29 cases); index 1% high and 3% (34 cases); dielectric constant κ 3% low and 37% (76 cases); Tauc gap 13% low and 23% (31 cases, and 1 with no value). Over amorphous materials of all sorts, they were 1% high and 2% for 50 bond lengths, and 1% high and 13% for 53 coordination numbers. No formation energy or thermal conductivity was compared.", "properties": {"density": {"bar": "met", "least_change_taken_as_resolved": "12%"}, "Young's modulus": {"bar": "missed, with an error in a change of 21% (23% among films), against a bar of 11% and 64% for predicting no change", "least_change_taken_as_resolved": "26%"}, "refractive index": {"bar": "missed, with an error in a change of 4.1% among films, against a bar of 3.5% and 19% for predicting no change", "least_change_taken_as_resolved": "7%"}, "dielectric constant κ": {"bar": "missed, with an error in a change of 37% (45% among films), against a bar of 15% and 90% for predicting no change", "least_change_taken_as_resolved": "57%"}, "Tauc gap": {"bar": "missed, with an error in a change of 23%, against a bar of 9% and 39% for predicting no change", "least_change_taken_as_resolved": "26%"}, "mean bond length": {"bar": "missed, with an error in a change of 2.7% among films, against a bar of 2% and 22% for predicting no change", "least_change_taken_as_resolved": "4%"}, "mean coordination number": {"bar": "missed, with an error in a change of 13% (15% among films), against a bar of 10% and 69% for predicting no change", "least_change_taken_as_resolved": "17%"}}}, "caution": "Some of these results are doubtful; see the notes after them.", "atoms_in_the_cell": {"B": 2, "O": 63, "Si": 24, "Y": 8}, "density_g_per_cm3": 2.94, "youngs_modulus_gpa": 75.637, "mean_coordination": 4.353, "mean_bond_length_angstrom": 1.81, "formation_energy_ev_per_atom": -3.147, "static_dielectric_constant": 6.247, "refractive_index": 1.594, "tauc_gap_ev": 6.631, "bulk_modulus_gpa": 51.042, "shear_modulus_gpa": 30.182, "electronic_dielectric_constant": 2.504, "hse06_gap_between_levels_at_gamma_ev": 6.158, "failures": [], "structure_from_the_learned_potential": {"cubic_cell_side_angstrom": 11.114, "positions_angstrom": {"B": [[3.278, 6.125, 5.462], [4.392, 7.908, 6.875]], "O": [[9.199, 3.167, 8.661], [5.475, 4.687, 2.305], [10.573, 8.514, 5.806], [7.88, 7.67, 0.139], [10.408, 0.189, 1.245], [5.284, 7.114, 7.491], [7.586, 5.289, 0.964], [8.007, 9.962, 10.121], [9.31, 8.443, 8.196], [0.994, 1.165, 6.661], [2.246, 1.168, 2.805], [0.287, 5.106, 4.316], [10.938, 3.811, 6.521], [2.461, 5.639, 6.464], [8.028, 3.325, 3.706], [5.479, 4.715, 8.285], [1.431, 1.181, 0.294], [5.895, 7.162, 1.893], [1.456, 2.721, 8.745], [0.885, 8.817, 7.987], [4.218, 2.907, 3.498], [4.784, 9.286, 3.162], [3.723, 8.106, 1.029], [4.29, 9.228, 7.232], [6.927, 9.406, 7.752], [8.392, 9.802, 1.689], [5.584, 2.65, 5.928], [1.1, 7.732, 0.516], [2.772, 6.097, 4.1], [9.998, 6.353, 0.815], [5.977, 2.342, 1.588], [10.279, 9.869, 3.549], [10.54, 2.627, 4.131], [2.117, 0.074, 8.69], [3.99, 0.577, 0.848], [3.596, 0.999, 5.012], [10.771, 6.457, 7.547], [8.805, 0.984, 3.037], [1.201, 5.587, 1.927], [8.598, 5.736, 9.622], [5.257, 10.999, 9.06], [5.037, 2.922, 10.091], [7.108, 5.302, 6.367], [9.864, 3.381, 0.262], [6.038, 9.493, 0.745], [10.401, 1.324, 9.902], [3.553, 1.842, 7.437], [5.414, 0.074, 6.409], [4.682, 5.425, 5.611], [0.533, 7.563, 3.551], [0.275, 10.113, 10.183], [9.036, 11.031, 7.963], [2.62, 9.046, 10.01], [3.656, 7.599, 5.767], [3.129, 4.693, 9.503], [0.773, 5.348, 10.403], [3.364, 3.44, 1.128], [7.895, 1.9, 10.732], [1.591, 9.683, 4.651], [1.888, 3.066, 4.726], [5.263, 5.491, 10.859], [8.653, 1.688, 5.719], [1.987, 10.028, 1.382]], "Si": [[0.487, 6.246, 0.595], [8.348, 9.735, 8.501], [1.486, 9.784, 9.128], [0.217, 8.922, 4.407], [10.673, 8.072, 7.37], [5.984, 5.748, 1.146], [8.997, 2.117, 4.258], [9.497, 10.713, 2.435], [8.616, 6.245, 11.111], [2.015, 1.47, 7.842], [5.082, 8.586, 1.77], [5.621, 5.611, 6.974], [7.617, 9.221, 0.387], [2.358, 8.723, 0.466], [0.043, 0.377, 10.967], [5.539, 10.224, 7.742], [4.685, 3.235, 1.945], [4.605, 1.481, 6.28], [0.371, 3.646, 4.988], [1.261, 6.11, 3.5], [9.281, 2.514, 10.142], [4.704, 4.416, 9.688], [2.884, 2.061, 3.983], [2.523, 0.45, 1.358]], "Y": [[10.099, 1.577, 7.289], [8.085, 3.065, 1.508], [1.794, 3.453, 10.854], [1.38, 4.986, 8.039], [6.12, 4.075, 4.567], [3.631, 9.745, 4.888], [8.984, 5.113, 7.662], [5.723, 1.049, 10.752]]}}, "structure_relaxed_by_dft": {"cubic_cell_side_angstrom": 11.09, "positions_angstrom": {"B": [[3.266, 6.125, 5.437], [4.384, 7.906, 6.844]], "O": [[9.17, 3.148, 8.64], [5.438, 4.692, 2.299], [10.548, 8.468, 5.786], [7.84, 7.652, 0.103], [10.385, 0.181, 1.251], [5.265, 7.107, 7.474], [7.562, 5.278, 0.966], [8.01, 9.956, 10.087], [9.29, 8.388, 8.189], [1.02, 1.166, 6.623], [2.233, 1.153, 2.822], [0.265, 5.094, 4.289], [10.909, 3.798, 6.505], [2.445, 5.653, 6.446], [8.017, 3.328, 3.713], [5.467, 4.706, 8.27], [1.434, 1.173, 0.3], [5.895, 7.161, 1.902], [1.439, 2.702, 8.731], [0.885, 8.783, 7.965], [4.207, 2.898, 3.496], [4.778, 9.297, 3.149], [3.718, 8.074, 1.031], [4.289, 9.227, 7.206], [6.927, 9.395, 7.73], [8.368, 9.767, 1.678], [5.592, 2.676, 5.922], [1.088, 7.717, 0.51], [2.759, 6.072, 4.073], [9.961, 6.35, 0.812], [5.974, 2.351, 1.6], [10.239, 9.845, 3.554], [10.516, 2.602, 4.122], [2.127, 0.063, 8.66], [3.991, 0.569, 0.88], [3.604, 1.008, 5.023], [10.751, 6.422, 7.531], [8.769, 0.977, 3.031], [1.187, 5.559, 1.904], [8.571, 5.697, 9.597], [5.243, 10.963, 9.07], [5.043, 2.92, 10.086], [7.091, 5.302, 6.343], [9.853, 3.382, 0.266], [6.019, 9.481, 0.723], [10.379, 1.319, 9.888], [3.565, 1.855, 7.442], [5.44, 0.104, 6.421], [4.663, 5.42, 5.597], [0.527, 7.55, 3.522], [0.281, 10.083, 10.163], [9.101, 10.961, 7.919], [2.623, 9.012, 9.983], [3.651, 7.599, 5.73], [3.116, 4.676, 9.488], [0.747, 5.341, 10.359], [3.336, 3.418, 1.13], [7.878, 1.896, 10.723], [1.58, 9.671, 4.644], [1.884, 3.074, 4.719], [5.246, 5.5, 10.831], [8.628, 1.671, 5.721], [1.982, 9.997, 1.386]], "Si": [[0.47, 6.234, 0.582], [8.355, 9.703, 8.475], [1.487, 9.754, 9.102], [0.211, 8.899, 4.391], [10.65, 8.036, 7.351], [5.963, 5.748, 1.148], [8.969, 2.1, 4.258], [9.463, 10.683, 2.433], [8.583, 6.229, 11.08], [2.024, 1.466, 7.824], [5.075, 8.58, 1.762], [5.604, 5.602, 6.961], [7.597, 9.204, 0.367], [2.355, 8.695, 0.465], [0.044, 0.37, 10.95], [5.537, 10.212, 7.739], [4.664, 3.228, 1.942], [4.62, 1.501, 6.282], [0.362, 3.638, 4.972], [1.248, 6.092, 3.476], [9.262, 2.508, 10.124], [4.694, 4.41, 9.675], [2.877, 2.057, 3.991], [2.516, 0.445, 1.372]], "Y": [[10.1, 1.576, 7.271], [8.077, 3.065, 1.522], [1.764, 3.449, 10.838], [1.378, 4.975, 8.022], [6.105, 4.09, 4.538], [3.618, 9.746, 4.864], [8.954, 5.085, 7.636], [5.714, 1.043, 10.754]]}}, "notes_on_the_results": {"known_limit": "Over the 6 cells of amorphous Si₆₉Y₂₃B₈ oxide, 4 of the 16 B atoms have only two neighbours. The learned potential's fast quench often leaves such atoms, so boron's coordination here, and the properties that depend on it, needn't be a real glass's."}, "run_times": ["melt and quench on the learned potential PET-MAD-S 1.6 (with VASP's single points, to correct its pressure), 6 runs (97 to 102 atoms): 6,113 to 8,130 s each on 4 vCPUs (AMD EPYC).", "r²SCAN+rVV10 relaxation in VASP, 6 runs (97 to 102 atoms): 260 to 1,293 s each on 16 vCPUs (AMD EPYC, Intel Xeon).", "r²SCAN response to a field in VASP, 4 runs (97 to 102 atoms): 1,037 to 1,711 s each on 16 vCPUs (AMD EPYC, Intel Xeon).", "r²SCAN+rVV10 force constants in VASP, 4 runs (97 to 102 atoms): 402 to 769 s each on 16 vCPUs (AMD EPYC, Intel Xeon).", "r²SCAN+rVV10 elastic constants in VASP, 6 runs (97 to 102 atoms): 859 to 1,279 s each on 16 vCPUs (AMD EPYC, Intel Xeon).", "HSE06 levels in VASP, 4 runs (97 to 102 atoms): 126 to 238 s each on 16 vCPUs (AMD EPYC, Intel Xeon).", "r²SCAN optical spectrum in VASP, 4 runs (97 to 102 atoms): 423 to 617 s each on 16 vCPUs (AMD EPYC, Intel Xeon).", "r²SCAN response to a field in VASP (again, by damped steps, as the Born charges had missed their sum rule) (97 atoms): 1,401 s on 16 vCPUs (Intel Xeon)."]}